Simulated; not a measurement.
{"formula": "AcCuOS", "space_group": "P4/nmm", "property": "band gap under pressure", "method": {"name": "r²SCAN, from cells of slightly less and more volume with the shape and atoms relaxed, at 0 K", "program": "dft", "known_error": "In our tests of r²SCAN on nine mostly stiff crystals without moments, the gap's dE/d ln V was on average 1.0 eV from the measured one and its dE/dP 7 meV per GPa, though a soft crystal's error per GPa can be many times that."}, "notes": ["The slopes leave out spin–orbit coupling, which can change them.", "The remaining notes are on the crystal's structure and ground state.", "r²SCAN puts Cu's and Ag's filled d levels too high, so such a compound's gap is typically 0.6 to 1.1 eV too narrow, and can close."], "caution": "Some of these results are doubtful; see the notes after them.", "values": {"gap_slope_with_pressure_meV_per_GPa": null, "gap_slope_with_log_volume_eV": null, "least_direct_gap_slope_with_log_volume_eV": null, "hydrostatic_bulk_modulus_GPa": 83.8}, "structure": {"origin_choice": 2, "cell": {"a": 4.085, "c": 8.706}, "sites": [["Cu", "2a", 0.75, 0.25, 0], ["Ac", "2c", 0.25, 0.25, 0.3462], ["O", "2b", 0.75, 0.25, 0.5], ["S", "2c", 0.25, 0.25, 0.8508]], "relaxed_in": "r²SCAN", "starting_structure": "a calculated one from the Alexandria database"}, "ground_state": {"method": "r²SCAN", "program": "dft", "energy_above_hull_meV_per_atom": 0, "band_gap_eV": 1.96, "band_gap_with_spin_orbit_eV": 1.96, "magnetic_order": "none"}, "notes_on_the_results": {"notes": ["With 2% less and more volume (steps of 0.02 in ln V), and the shape and atoms relaxed, the pressure changes by +1.75 and −1.60 GPa, which is a bulk modulus of 83.8 GPa. Each 1% of volume changes a by 0.26% and c by 0.47%.", "The r²SCAN gap changes by −29 meV when squeezed and by −21 meV when stretched. Those make no single slope. The squeezed side alone gives a dE/d ln V of 1.45 eV and the stretched side −1.03, and neither counts as a result.", "The least direct gap changes by −29 meV when squeezed and by −21 meV when stretched. Those make no single slope. The squeezed side alone gives a dE/d ln V of 1.45 eV and the stretched side −1.03, and neither counts as a result."]}, "run_times": {"this_property": ["r²SCAN relaxation in a fixed cell, 5 runs (8 atoms, 294 k-points): from 31 s (1 step) to 2.9 min (5 steps) on 4 vCPUs (Intel Xeon), summing to 8.0 min.", "r²SCAN single point with band energies, 3 runs (8 atoms, 64 k-points, bands at 24 k-points): 14 to 15 s each on 4 vCPUs (Intel Xeon), summing to 44 s.", "Together these used 35 vCPU-minutes."]}}